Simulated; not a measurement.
{"formula": "KPbVO4", "space_group": "Pnma", "property": "relaxed structure and formation energy", "method": {"name": "r²SCAN", "program": "dft", "known_error": "On oxides and halides in our tests, it missed measured formation enthalpies by 0.07 eV per atom and volumes by 1% on average. Its competing phases and elements may have used one too. Put on one zero, their energies agreed within 0.13 meV per atom in nine of ten, but about one magnetic run in fifty ended in another state."}, "notes": ["The values with spin–orbit coupling rest on a further run, with no atom moved. All the others leave it out. In our tests on four compounds of Pb, formation energies lay 0.12 eV per atom below measured enthalpies on average without the coupling, and 0.03 below with it.", "The hull is built from a list of measured and predicted phases of these elements, in the same method. Most of those were relaxed by a learned potential and then loosely by DFT, which in a few left the potential's cell as it was.", "In our tests the cohesive energies of 22 transition metals missed by 0.4 eV per atom on average, and a compound carries its elements' errors in proportion.", "Without spin–orbit coupling, which lowers free atoms of Tl, Pb, Bi and Po, the cohesive energy is too high.", "A label such as O1 counts that element's sites, in the structure's order.", "The formation energy is relative to bcc K, fcc Pb, bcc V and O₂ molecules.", "Our list of phases has no other structure of this formula, so none was compared.", "In a chromate or an alkali metal's vanadate, the gap in r²SCAN can be too wide, as four were by 15 to 23% in our tests.", "With spin–orbit coupling a gap in r²SCAN is usually too narrow, so it needn't be nearer the real one than the gap without."], "structure": {"cell": {"a": 7.733, "b": 5.769, "c": 10.105}, "sites": [["K", "4c", 0.1839, 0.25, 0.0951], ["Pb", "4c", 0.0114, 0.25, 0.7178], ["V", "4c", 0.2502, 0.25, 0.4222], ["O", "4c", 0.0386, 0.25, 0.3859], ["O", "4c", 0.2764, 0.25, 0.5936], ["O", "8d", 0.1538, 0.5066, 0.8581]], "relaxed_in": "r²SCAN", "before_relaxation": {"source": "a calculated one from the Materials Project", "space_group": "Pnma", "cell": {"a": 7.851, "b": 5.897, "c": 10.333}, "sites": [["K", "4c", 0.1792, 0.25, 0.0894], ["Pb", "4c", 0.0225, 0.25, 0.7169], ["V", "4c", 0.2431, 0.25, 0.4207], ["O", "4c", 0.0286, 0.25, 0.393], ["O", "4c", 0.2801, 0.25, 0.5904], ["O", "8d", 0.1643, 0.5067, 0.8537]]}}, "values": {"formation_energy_eV_per_atom": -2.231, "energy_above_hull_meV_per_atom": 0, "cohesive_energy_eV_per_atom": 5.05, "band_gap_eV": 3.6, "gap_is_direct": false, "least_direct_gap_eV": 3.61, "density_g_per_cm3": 5.32, "volume_Å3_per_atom": 16.1, "magnetic_order": "none", "formation_energy_with_spin_orbit_eV_per_atom": -2.185, "band_gap_with_spin_orbit_eV": 3.45, "least_direct_gap_with_spin_orbit_eV": 3.47, "dimensions_of_bonding": 3, "is_polar": false, "nearest_neighbours_Å": {"V–O": 1.68, "Pb–O": 2.33, "K–O": 2.75}, "neighbours": {"K": "10 O at 2.75 to 3.26 Å [1 more O at 3.68 Å]", "Pb": "4 O (2 at 2.33, 1 at 2.40 and 1 at 2.63 Å) [PbO₄, all to one side, with angles of 79, 83, 85 and 165°; 2 more O at 3.09 Å]", "V": "4 O (1 at 1.68, 2 at 1.72 and 1 at 1.74 Å) [VO₄ tetrahedron]", "O1": "1 V at 1.68 Å and 2 K at 2.75 and 3.15 Å", "O2": "1 V at 1.74 Å, 2 Pb at 2.40 and 2.63 Å and 2 K at 2.90 Å", "O3": "1 V at 1.72 Å, 1 Pb at 2.33 Å (V–O–Pb 163°) and 3 K (1 at 2.82, 1 at 3.00 and 1 at 3.26 Å)"}, "shortest_distances_of_other_pairs_Å": {"K–V": 3.35, "Pb–V": 3.51, "K–Pb": 3.77, "Pb–Pb": 3.92}, "lowest_mixture_of_other_formulas": [{"formula": "KPb4V3O12", "space_group": "P6_3", "share_of_atoms": 0.571, "formation_energy_eV_per_atom": -2.148, "structure_is_from": "the Materials Project"}, {"formula": "K4V2O7", "space_group": "C2/m", "share_of_atoms": 0.371, "formation_energy_eV_per_atom": -2.468, "structure_is_from": "the Materials Project"}, {"formula": "PbO", "space_group": "P4/nmm", "share_of_atoms": 0.057, "formation_energy_eV_per_atom": -1.248, "structure_is_from": "the Materials Project"}], "energy_above_that_mixture_meV_per_atom": -16}, "notes_on_the_results": {"notes": ["DFT reaches this structure both by itself and after a learned potential has taken the relaxation's first steps. No distortion of lower symmetry was looked for, except any that an order of spins or orbitals brings, so the crystal may be unstable against one.", "Through its 4 O, Pb shares corners with 2 Pb (Pb–O–Pb 102°) and 4 V. Through its 4 O, V shares corners with 4 Pb. That count leaves out K.", "The relaxed crystal is itself among the listed phases, one from the Materials Project, and the Materials Project or the COD lists a sample in its space group.", "No moments survive from a start with parallel spins.", "The band gap is indirect, from the zone-boundary point k = (0, 0.5, 0.5) to Γ. The least direct gap lies at the zone-boundary point k = (0, 0.5, 0.5). Here k is in the reciprocal axes of the conventional cell."]}, "run_times": {"relaxation_and_ground_state": ["The learned potential PET-OMat, first guess at the structure, which DFT may not use (28 atoms): 8 s on 4 vCPUs (Intel Xeon).", "r²SCAN single point, 3 runs (28 atoms): from 16 s (18 k-points) to 37 s (24 k-points, spin-polarised) on 4 vCPUs (AMD EPYC), summing to 89 s.", "r²SCAN single point (28 atoms, 90 k-points): 14 s on 16 vCPUs (AMD EPYC).", "r²SCAN relaxation, 2 runs (28 atoms): 10 s (18 k-points, 7 steps) and 14 s (24 k-points, 8 steps) on 16 vCPUs (AMD EPYC).", "r²SCAN single point with band energies, 3 runs (28 atoms, 24 k-points): from 11 s (bands at 18 k-points) to 17 s (bands at 57 k-points) on 16 vCPUs (AMD EPYC), summing to 39 s.", "r²SCAN+SOC single point with band energies, 2 runs (28 atoms, 18 k-points): 25 s (with a search for the band edges over many further k-points) and 28 s (bands at 14 k-points) on 16 vCPUs (AMD EPYC).", "Together these used 41 vCPU-minutes."]}}